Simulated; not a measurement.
{"formula": "InGaF6", "space_group": "R-3", "property": "infrared spectrum", "method": {"name": "r²SCAN, from the harmonic vibrations at Γ and the Born charges", "program": "dft", "known_error": "In our tests of r²SCAN on 200 measured infrared and Raman lines of 41 crystals, half of the frequencies were within 1.6% and nine in ten within 7%, soft ones worst, but no intensity was compared with a measurement."}, "notes": ["By symmetry, the optical modes are 3Ag + 3Eg, seen in Raman spectra alone; and 4Au + 4Eu, seen in infrared spectra alone.", "Only a few kinds of bond are examined in naming a mode's motion, so it may also stretch others.", "The lines are at their harmonic, transverse frequencies. Stability away from Γ wasn't calculated. Intensities are areas, averaged over directions and for a mole of the formula as it's written. A relative one has the largest as 100, and is null where symmetry forbids the line. Brackets give the direction of the field that is absorbed. Only the main shares of the kinetic energy are given.", "The remaining notes are on the crystal's structure and ground state.", "The gap of a halide in r²SCAN is typically 25 to 35% too narrow, by our tests."], "structure": {"cell": {"a": 5.102, "c": 13.812}, "sites": [["In", "3a", 0, 0, 0], ["Ga", "3b", 0, 0, 0.5], ["F", "18f", 0.0191, 0.3793, 0.246]], "relaxed_in": "r²SCAN", "starting_structure": "a calculated one from the Alexandria database"}, "values": {"infrared_active_lines": 8, "strongest_line_cm-1": 543, "its_intensity_km_per_mol": 684, "total_intensity_km_per_mol": 2002, "highest_polar_longitudinal_frequency_cm-1": 633, "lines": [{"frequency_cm-1": 135, "symmetry": "Eg", "relative_intensity": null, "raman_active": true, "kinetic_energy": "F 100%"}, {"frequency_cm-1": 152, "symmetry": "Eu (⊥ c)", "relative_intensity": 17, "raman_active": false, "kinetic_energy": "F 81%, In 17%"}, {"frequency_cm-1": 162, "symmetry": "Au (∥ c)", "relative_intensity": 18, "raman_active": false, "kinetic_energy": "F 65%, In 34%"}, {"frequency_cm-1": 193, "symmetry": "Eu (⊥ c)", "relative_intensity": 20, "raman_active": false, "kinetic_energy": "F 50%, Ga 27%, In 23%"}, {"frequency_cm-1": 225, "symmetry": "Au (∥ c)", "relative_intensity": 18, "raman_active": false, "kinetic_energy": "F 69%, Ga 31%"}, {"frequency_cm-1": 232, "symmetry": "Ag", "relative_intensity": null, "raman_active": true, "kinetic_energy": "F 100%"}, {"frequency_cm-1": 276, "symmetry": "Ag", "relative_intensity": null, "raman_active": true, "kinetic_energy": "F 100%"}, {"frequency_cm-1": 308, "symmetry": "Eg", "relative_intensity": null, "raman_active": true, "kinetic_energy": "F 100%"}, {"frequency_cm-1": 337, "symmetry": "Eu (⊥ c)", "relative_intensity": 52, "raman_active": false, "kinetic_energy": "F 41%, Ga 41%, In 18%"}, {"frequency_cm-1": 343, "symmetry": "Au (∥ c)", "relative_intensity": 0, "raman_active": false, "kinetic_energy": "F 40%, Ga 36%, In 24%"}, {"frequency_cm-1": 417, "symmetry": "Eg", "relative_intensity": null, "raman_active": true, "kinetic_energy": "F 100%", "motion": "stretches Ga–F"}, {"frequency_cm-1": 534, "symmetry": "Au (∥ c)", "relative_intensity": 67, "raman_active": false, "kinetic_energy": "F 87%", "motion": "stretches Ga–F"}, {"frequency_cm-1": 543, "symmetry": "Eu (⊥ c)", "relative_intensity": 100, "raman_active": false, "kinetic_energy": "F 89%", "motion": "stretches Ga–F"}, {"frequency_cm-1": 628, "symmetry": "Ag", "relative_intensity": null, "raman_active": true, "kinetic_energy": "F 100%", "motion": "stretches Ga–F"}]}, "ground_state": {"method": "r²SCAN", "program": "dft", "energy_above_hull_meV_per_atom": 0, "magnetic_order": "none"}, "notes_on_the_results": {"notes": ["The Born charges, as means over directions and each element's atoms, are 3.27 for In, 3.20 for Ga and −1.08 for F. A line's dipole needn't follow from the mean Born charges, since their principal values run from −1.77 to −0.70 for F."]}, "run_times": {"this_property": ["r²SCAN DFPT Γ-point phonons, permittivity and Born charges with their ground state (8 atoms, 98 k-points, further k-points of its own for the field's response): 12 s on 16 vCPUs (AMD EPYC)."]}}